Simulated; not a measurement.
{"formula": "NdAu2In", "space_group": "Fm-3m", "property": "Mössbauer parameters", "of": {"nucleus": "197Au"}, "method": {"name": "r²SCAN", "program": "our DFT code", "known_error": "In our tests on ten salts, and no alloy, its splittings missed the measured ones by 0.4 mm/s on average, and by as much where they were small."}, "notes": ["The parameters are for atoms at rest. They are calculated with harder PAW data than usual. Velocities are for the γ ray of 77.3 keV.", "The line was fitted to shifts from −1.47 to +2.45 mm/s, so one outside that range may be further off.", "The values leave out spin–orbit coupling.", "The remaining notes are on the crystal's structure and ground state.", "Nd is calculated as trivalent, with its 4f electrons held in the core, so their moment and levels are left out. Its PAW file is pslibrary's, regenerated with an added f projector that was set by agreement with VASP.", "The ground state's values with spin–orbit coupling are our DFT code's without it, plus the changes that VASP finds in r²SCAN, since our DFT code can't add it with our PAW files that hold 4f electrons in the core."], "structure": {"cell": {"a": 7.089}, "sites": [["Nd", "4a", 0, 0, 0], ["Au", "8c", 0.25, 0.25, 0.25], ["In", "4b", 0.5, 0.5, 0.5]], "relaxed_in": "r²SCAN", "starting_structure": "a measured one from the Crystallography Open Database"}, "values": {"sites": {"Au": {"isomer_shift_mm_per_s": null, "quadrupole_splitting_mm_per_s": 0}}}, "ground_state": {"method": "r²SCAN", "program": "our DFT code", "energy_above_hull_meV_per_atom": 2, "magnetic_order_without_4f_moments": "none"}, "notes_on_the_results": {"notes": ["At Au the isomer shift comes out as +4.90 mm/s.", "By Löwdin's projections, Au's d orbitals hold 9.65 electrons. These counts move charge from anions to cations, so they compare only between sites with like neighbours, and to about 0.03 electron.", "The isomer shift is against a source in Pt, from the density at the nucleus by a straight line that is fitted to the measured shifts of 12 sites. It misses those by nearly a fifth of their range, so the shift isn't given as a value. Any hyperfine field from the 4f moments of Nd is left out."]}, "run_times": {"this_property": ["Our DFT code, r²SCAN single point with electric field gradients, 2 runs (4 atoms, 800 eV cutoff): 19 s (16×16×16 k-mesh) and 37 s (22×22×22 k-mesh) on 4 vCPUs (AMD EPYC).", "Our DFT code, r²SCAN single point (4 atoms, 13×13×13 k-mesh): 7 s on 4 vCPUs (AMD EPYC).", "Together these used 4.2 vCPU-minutes."]}}